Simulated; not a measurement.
{"formula": "YAgHgCd", "space_group": "F-43m", "property": "optical response and colour of a metal", "method": {"name": "r²SCAN", "program": "dft", "known_error": "In our tests on 21 metals, its reflectance near 633 nm missed the measured one by 4 percentage points in the median, but by 19 to 28 in copper, TiN and AuAl₂, and in an earlier test by 38 in VN."}, "notes": ["The spectrum is that of independent particles, without local fields or spin–orbit coupling. The free electrons' damping isn't calculated, but taken as 0.1 eV. The transitions between bands are smeared by 0.1 eV, and their lifetimes, which would smooth peaks and dips, are left out.", "A reflectance is a flat surface's at normal incidence, and the colour is that of its mirror reflection in daylight. They and ε are means over polarisations. The film is free-standing and has that mean ε, and the sunlight is AM1.5G. The sphere is far smaller than the wavelength, and a value for a range is a mean over photon energy.", "r²SCAN puts the filled d bands of Ag too high, so any transitions from them begin too low, in a true metal by some tenths of an eV.", "The lowest plasmon is taken as the first energy at which ε₁ rises through zero with an ε₂ under 2, or under 5 if that zero is sharp. The strongest peak of energy loss can lie far higher. Over 8 eV ε₁ often grazes zero, so the plasmon can be many eV wide, and another zero could have counted. Its energy hasn't been tested against measurement."], "structure": {"cell": {"a": 7.027}, "sites": [["Y", "4a", 0, 0, 0], ["Ag", "4c", 0.25, 0.25, 0.25], ["Hg", "4d", 0.75, 0.75, 0.75], ["Cd", "4b", 0.5, 0.5, 0.5]], "relaxed_in": "r²SCAN", "starting_structure": "a calculated one from the Alexandria database"}, "values": {"unscreened_plasma_energy_of_free_electrons_eV": 5.12, "lowest_plasmon_eV": 9.85, "interband_onset_eV": null, "reflectance_percent": {"450 nm": 48, "550 nm": 53, "633 nm": 73, "650 nm": 75}, "permittivity_at_633_nm": {"ε1": -14, "ε2": 13}, "interband_ε2": {"0.5 eV": 20, "0.75 eV": 35, "1 eV": 33, "1.25 eV": 28, "1.5 eV": 33, "2 eV": 12, "3 eV": 11, "5 eV": 7.0}, "plasmonic_quality_−ε1/ε2_at_633_nm": 1.1, "colour_CIELAB": {"L*": 81, "a*": 8, "b*": 8, "C*": 12}, "sunlight_absorbed_by_an_opaque_piece_percent": 38, "daylight_through_a_10_nm_film_percent": 33, "absorption_of_a_small_sphere_in_water_um2_per_um3": {"400 to 700 nm": 21, "700 to 1350 nm": 4.3}, "mean_interband_ε2_from_800_to_2500_nm": 30}, "ground_state": {"method": "r²SCAN", "program": "dft", "energy_above_hull_meV_per_atom": 0, "magnetic_order": "none"}, "notes_on_the_results": {"notes": ["The mean ε₁ first rises through zero at 1.37 eV, but with an ε₂ of 28 that is too damped to count as a plasmon. The lowest zero that is sharp, or has little loss, is the plasmon at 9.85 eV.", "Up to 8 eV, the mean ε₂ of the transitions between bands has local peaks of 36 at 0.9 eV, 37 at 1.6 eV and 3.2 at 7.6 eV. It is already over 1 at 0.3 eV, the lowest energy that is looked at, so no onset is given. A clear window, in which it stays under 1 just above the plasmon, is looked for only where the plasmon lies under 5 eV.", "The absorption of a small sphere of it in water has no strong, clear peak between 0.5 and 5 eV, but rises to 74 μm² per μm³ by 5 eV. The sphere's plasmon needs ε₁ near −3.5 and a small ε₂."]}, "run_times": {"this_property": ["r²SCAN single point with independent-particle optics (4 atoms, 9×9×9 k-mesh, 67 bands, k·p interpolation between the k-points): 26 s on 4 vCPUs (Intel Xeon)."]}}